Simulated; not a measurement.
{"formula": "BaPd2As2", "space_group": "I4/mmm", "property": "shifts of the vibrations at Γ with pressure", "method": {"name": "harmonic modes at Γ, from force constants by perturbation theory in r²SCAN, in cells with 2% less and more volume, with the shape and atoms relaxed", "program": "The DFT code, with our own scripts for the modes and their slopes", "known_error": "In our only test on a metal, Sb, the slope was nearly twice the measured one, while in 14 insulators without moments, half of 62 measured slopes, all under 10 cm⁻¹ per GPa, were met within 0.4."}, "notes": ["A Grüneisen parameter is −d ln ν/d ln V, and a slope is that times the frequency over the bulk modulus, both at zero pressure and 0 K.", "In our tests, two codes' Grüneisen parameters differed by up to 0.15 for lines above 170 cm⁻¹, and mostly by up to 0.4 for those from 90 to 150, and none under 90 was compared. For a line near 90 cm⁻¹ that pressure softens fast, they were −5.9 and −4.4.", "The k-points can move a metal's low modes far: in our tests a denser mesh raised one by half in one metal, and made a large imaginary one real in another."], "caution": "Some of these results are doubtful; see the notes after them.", "structure": {"cell": {"a": 4.521, "c": 20.771}, "sites": [["Ba", "4e", 0, 0, 0.1239], ["Pd", "4c", 0, 0.5, 0], ["Pd", "4e", 0, 0, 0.3054], ["As", "4d", 0, 0.5, 0.25], ["As", "4e", 0, 0, 0.4337]], "relaxed_in": "r²SCAN", "starting_structure": "a calculated one from the Materials Project"}, "values": {"highest_mode_slope_cm-1_per_GPa": 5.2, "highest_mode_gruneisen_parameter": 2.23, "least_gruneisen_parameter_of_modes_from_50_cm-1": 1.3, "modes": [{"frequency_cm-1": 65, "symmetry": "Eg", "allowed_in": "Raman", "gruneisen_parameter": 1.6, "slope_cm-1_per_GPa": 1.3, "kinetic_energy_and_motion": "Pd 38%, Ba 34%, As 28%"}, {"frequency_cm-1": 83, "symmetry": "Eg", "allowed_in": "Raman", "gruneisen_parameter": 1.8, "slope_cm-1_per_GPa": 1.9, "kinetic_energy_and_motion": "Ba 47%, As 29%, Pd 23%"}, {"frequency_cm-1": 103, "symmetry": "A1g", "allowed_in": "Raman", "gruneisen_parameter": 2.0, "slope_cm-1_per_GPa": 2.5, "kinetic_energy_and_motion": "Ba 99%"}, {"frequency_cm-1": 122, "symmetry": "A1g", "allowed_in": "Raman", "gruneisen_parameter": 3.1, "slope_cm-1_per_GPa": 4.7, "kinetic_energy_and_motion": "Pd 99%"}, {"frequency_cm-1": 141, "symmetry": "Eg", "allowed_in": "Raman", "gruneisen_parameter": 1.9, "slope_cm-1_per_GPa": 3.2, "kinetic_energy_and_motion": "As 81%, Ba 17%"}, {"frequency_cm-1": 144, "symmetry": "B1g", "allowed_in": "Raman", "gruneisen_parameter": 1.3, "slope_cm-1_per_GPa": 2.2, "kinetic_energy_and_motion": "As 100%"}, {"frequency_cm-1": 183, "symmetry": "A2u", "allowed_in": "infrared", "gruneisen_parameter": 1.4, "slope_cm-1_per_GPa": 3.1, "kinetic_energy_and_motion": "As 76%, Pd 18%"}, {"frequency_cm-1": 184, "symmetry": "Eu", "allowed_in": "infrared", "gruneisen_parameter": 1.52, "slope_cm-1_per_GPa": 3.4, "kinetic_energy_and_motion": "As 61%, Pd 39%; stretches Pd–As"}, {"frequency_cm-1": 189, "symmetry": "Eg", "allowed_in": "Raman", "gruneisen_parameter": 2.01, "slope_cm-1_per_GPa": 4.7, "kinetic_energy_and_motion": "As 62%, Pd 36%; stretches Pd–As"}, {"frequency_cm-1": 192, "symmetry": "A1g", "allowed_in": "Raman", "gruneisen_parameter": 2.23, "slope_cm-1_per_GPa": 5.2, "kinetic_energy_and_motion": "As 100%; stretches Pd–As"}], "other_modes_as_cm-1_and_gruneisen_parameter": [[63, 1.8], [85, 1.8], [97, 4.3], [103, 2.3], [105, 2.0], [111, 1.8], [161, 3.3], [172, 2.05]], "bulk_modulus_GPa": 82, "percent_change_of_axes_for_1_percent_of_volume": {"a": 0.33, "c": 0.33}}, "ground_state": {"method": "r²SCAN", "program": "dft", "energy_above_hull_meV_per_atom": 0, "magnetic_order": "none"}, "notes_on_the_results": {"notes": ["If it's really a metal, free electrons largely hide the infrared lines.", "A separate calculation of its harmonic spectrum, by frozen waves, found no imaginary mode at its own wavevectors."]}, "run_times": {"this_property": ["r²SCAN relaxation in a fixed cell, 5 runs (10 atoms, 512 k-points): from 26 s (4 steps) to 67 s (2 steps) on 16 vCPUs, summing to 3.7 min.", "r²SCAN DFPT Γ-point phonons with their ground state, 3 runs (10 atoms, 512 k-points): 28 to 31 min each on 16 vCPUs (AMD EPYC), summing to 88 min.", "Together these used 25 vCPU-hours."]}}